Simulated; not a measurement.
{"formula": "C6H12N2O3", "space_group": "P-1", "property": "orbital make-up of the electronic states", "method": {"name": "r²SCAN+rVV10, with Löwdin's projections of the states", "program": "our DFT code", "known_error": "In our tests on 61 crystals, our DFT code and VASP agreed within 0.05 eV on a centre and 1 point on a share nine times in ten, but another choice of orbitals often changes a share by 10 to 60% of itself, and typically moves a centre by 0.1 eV, or by 0.3 for an early metal's d and 0.7 for a metal's p."}, "notes": ["Our DFT code projects the states on free atoms' orbitals, made orthogonal by Löwdin's method, and our own script averages over energy, so counts and shares are approximate.", "A shell's centre is the mean energy of the middle 80% of its filled states, over all its element's atoms, and its marks are the means around their 10% and 90% points. Its count includes its share of the bonds, so a formally empty shell has one too.", "What a shell has below the lowest energy that is counted, as in the 2s bands of N, O and F, is left out, so its count can be short.", "Energies are from the valence-band top, and states are counted down to −12 eV. A shell may have gaps between its marks, so its centre is a mean and needn't be a level. Weight in a distant band can pull a mark far out, and the centre too.", "The shares of the highest filled and the lowest empty state are means over any states that are degenerate with them. Those within 0.3 eV can differ, since a flatter band nearby can outweigh that state.", "The rest of the states lies in shells that aren't named, such as most elements' outer s, or in no orbital, as between the atoms.", "The remaining notes are on the crystal's structure and ground state.", "In a crystal of molecules, the gap in r²SCAN+rVV10 was typically 35 to 45% narrower than by G₀W₀ in our tests."], "values": {"filled_shells": {"C 2p": {"electrons_per_atom": 2.6, "centre_eV": -4.86, "lower_mark_eV": -8.3, "upper_mark_eV": -2.3}, "H 1s": {"electrons_per_atom": 0.6, "centre_eV": -5.34, "lower_mark_eV": -8.9, "upper_mark_eV": -2.0}, "O 2p": {"electrons_per_atom": 4.8, "centre_eV": -3.03, "lower_mark_eV": -7.1, "upper_mark_eV": -0.6}, "N 2p": {"electrons_per_atom": 3.7, "centre_eV": -4.83, "lower_mark_eV": -9.4, "upper_mark_eV": -0.5}}, "shares_within_0.3_eV_of_the_valence_band_top_percent": {"N 2p": 38, "O 2p": 35, "C 2p": 13, "H 1s": 11, "the rest": 3}, "shares_within_0.3_eV_of_the_conduction_band_bottom_percent": {"C 2p": 46, "O 2p": 16, "H 1s": 14, "N 2p": 14, "the rest": 10}, "shares_of_the_highest_filled_state_percent": {"N 2p": 39, "O 2p": 34, "C 2p": 14, "H 1s": 10, "the rest": 3}, "shares_of_the_lowest_empty_state_percent": {"C 2p": 44, "O 2p": 16, "H 1s": 15, "N 2p": 12, "the rest": 12}}, "structure": {"cell": {"a": 6.855, "b": 7.277, "c": 8.873, "alpha": 98.18, "beta": 104, "gamma": 116.31}, "sites": [["C", "2i", 0.0436, 0.3199, 0.1518], ["C", "2i", 0.1487, 0.3376, 0.0163], ["C", "2i", 0.1658, 0.2344, 0.268], ["C", "2i", 0.2915, 0.2288, 0.0437], ["C", "2i", 0.3324, 0.7383, 0.6313], ["C", "2i", 0.4321, 0.0854, 0.249], ["H", "2i", 0.0205, 0.2617, 0.8941], ["H", "2i", 0.0363, 0.6898, 0.4749], ["H", "2i", 0.0439, 0.0972, 0.2969], ["H", "2i", 0.0733, 0.474, 0.2162], ["H", "2i", 0.1428, 0.7902, 0.8967], ["H", "2i", 0.2566, 0.9633, 0.5655], ["H", "2i", 0.2645, 0.5026, 0.0217], ["H", "2i", 0.2889, 0.3577, 0.3814], ["H", "2i", 0.3673, 0.365, 0.6485], ["H", "2i", 0.3457, 0.9683, 0.3091], ["H", "2i", 0.396, 0.2423, 0.7726], ["H", "2i", 0.4633, 0.0039, 0.1517], ["O", "2i", 0.2665, 0.5472, 0.6226], ["O", "2i", 0.4001, 0.2503, 0.6637], ["O", "2i", 0.3983, 0.1978, 0.9579], ["N", "2i", 0.2035, 0.8034, 0.5424], ["N", "2i", 0.2884, 0.1686, 0.1797]], "relaxed_in": "r²SCAN+rVV10", "starting_structure": "a measured one from the Crystallography Open Database"}, "ground_state": {"method": "r²SCAN+rVV10", "program": "our DFT code", "energy_above_hull_meV_per_atom": 101, "magnetic_order": "none"}, "notes_on_the_results": {"notes": ["The remaining notes are on the crystal's structure and ground state.", "Its volume ends 6% smaller than in the measured structure from which it began. The calculation leaves out thermal and zero-point expansion."]}, "run_times": {"this_property": ["Our DFT code, r²SCAN+rVV10 single point with density of states (46 atoms, 60 k-points, 630-point k-mesh for the density of states): 3.4 min on 16 vCPUs (Intel Xeon)."]}}